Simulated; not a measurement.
{"formula": "Sr2CaBN3", "space_group": "P4/mmm", "property": "elastic stiffness", "method": {"name": "r²SCAN, from the stresses under strains of about 1% with the atoms relaxed, at 0 K", "program": "dft", "known_error": "In our tests of r²SCAN on semiconductors and insulators without moments, the bulk modulus was typically 6% from the measured one (167 crystals), and the shear modulus 4%, mostly too high (57)."}, "notes": ["The constants are the independent ones, in Voigt's notation, with x along a and y in the plane of a and b.", "The first three moduli are a polycrystal's, as Hill's means of Reuss's and Voigt's bounds, and they give the sound speeds and the Debye temperature. The hydrostatic bulk modulus is a single crystal's, in the limit of zero pressure. The minimum conductivity is Cahill's estimate of what vibrations alone would carry in the same solid fully disordered, at high temperature, and isn't the crystal's.", "An elastically stable crystal can still have unstable vibrations.", "The remaining notes are on the crystal's structure and ground state.", "The gap in r²SCAN is typically 20 to 30% too narrow, by our tests."], "caution": "Some of these results are doubtful; see the notes after them.", "values": {"bulk_modulus_GPa": 75.8, "shear_modulus_GPa": 27.2, "young_modulus_GPa": 73.0, "poisson_ratio": 0.34, "elastically_stable": true, "elastic_constants_GPa": {"C11": 152, "C12": 37.4, "C13": 50.9, "C33": 106, "C44": 11.6, "C66": 54.7}, "density_g_per_cm3": 3.85, "hydrostatic_bulk_modulus_GPa": 75.2, "bulk_modulus_bounds_GPa": [75.2, 76.4], "shear_modulus_bounds_GPa": [20.9, 33.6], "universal_anisotropy_index": 3.1, "bulk_over_shear_modulus": 2.78, "young_moduli_along_x_y_z_GPa": [126, 126, 78.2], "linear_compressibilities_along_x_y_z_per_TPa": [3.69, 3.69, 5.91], "longitudinal_sound_speed_km_per_s": 5.4, "transverse_sound_speed_km_per_s": 2.66, "mean_sound_speed_km_per_s": 2.99, "debye_temperature_K": 349, "minimum_lattice_thermal_conductivity_W_per_m_K": 0.92}, "structure": {"cell": {"a": 3.716, "c": 8.379}, "sites": [["Sr", "2g", 0, 0, 0.2849], ["Ca", "1c", 0.5, 0.5, 0], ["B", "1d", 0.5, 0.5, 0.5], ["N", "1a", 0, 0, 0], ["N", "2h", 0.5, 0.5, 0.3392]], "relaxed_in": "r²SCAN", "starting_structure": "a calculated one, made by putting other elements into a structure from the Materials Project or the Crystallography Open Database and relaxing it with the learned potential PET-OMat"}, "ground_state": {"method": "r²SCAN", "program": "dft", "energy_above_hull_meV_per_atom": 18, "magnetic_order": "none"}, "notes_on_the_results": {"notes": ["The crystal is so anisotropic that its polycrystal's shear modulus, and what follows from that, is only a rough guide."]}, "run_times": {"this_property": ["r²SCAN relaxation in a fixed cell for the elastic constants, 2 runs (7 atoms, 192 k-points): 9 s (5 steps) and 10 s (4 steps) on 16 vCPUs (AMD EPYC).", "r²SCAN relaxation in a fixed cell for the elastic constants, 3 runs (7 atoms, 192 k-points): from 10 s (3 steps) to 15 s (4 steps) on 4 vCPUs (AMD EPYC), summing to 38 s.", "Together these used 7.6 vCPU-minutes."]}}